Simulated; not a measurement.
{"formula": "MoSe2", "space_group": "P6_3/mmc", "property": "an insulator's quasiparticle gap, as photoemission measures it", "method": {"name": "G₀W₀, starting from the crystal as relaxed in r²SCAN+rVV10", "program": "dft", "settings": {"start": "HSE06"}, "as_run": ["G₀W₀ from HSE06, by the DFT code, on the structure that r²SCAN+rVV10 relaxed in the DFT code, with the screening's full dependence on frequency and without spin–orbit coupling or phonons."], "by_quantity": ["band gap, least direct gap: G₀W₀ from HSE06"], "in_general": "One step of many-body perturbation theory corrects a starting functional's band edges for screened exchange and correlation. Excitons, phonons and spin–orbit coupling, which usually lower absorption edges, are left out. Started from r²SCAN it averaged 0.1 eV above 24 simple solids' measured gaps, and started from HSE06 0.3, scattering by 0.2. From r²SCAN, shallow filled d levels left gaps too narrow, by 1.4 eV in CuCl and 0.5 in ZnO, probably partly because our basis is incomplete. The DFT code calculates the quasiparticle levels. Our own scripts extrapolate them in plane waves and k-points, interpolate the corrections onto the crystal's denser bands, and for heavy atoms may estimate spin–orbit coupling from its effect in r²SCAN."}, "notes": ["G₀W₀ from HSE06, by the DFT code, on the structure that r²SCAN+rVV10 relaxed in the DFT code, with the screening's full dependence on frequency and without spin–orbit coupling or phonons."], "caution": "Some of these results are doubtful; see the notes after them.", "values": {"band_gap_by_G₀W₀_from_HSE06_in_eV": 1.39, "least_direct_gap_by_G₀W₀_from_HSE06_in_eV": 1.86, "excess_of_the_least_direct_gap_over_the_band_gap_by_G₀W₀_from_HSE06_in_eV": 0.47}, "structure": {"cell": {"a": 3.305, "c": 13.092}, "sites": [["Mo", "2c", "1/3", "2/3", 0.25], ["Se", "4f", "1/3", "2/3", 0.6234]], "relaxed_in": "r²SCAN+rVV10", "starting_structure": "a calculated one from the Materials Project"}, "notes_on_the_results": {"notes": ["Band gap by G₀W₀: 1.39 eV, indirect, from Γ to a point near k = (0.18, 0.18, 0). The least direct gap is 1.86 eV, at K. Here k is in the reciprocal axes of the conventional cell.", "In HSE06, G₀W₀'s two edge states lie 1.39 eV apart. With bare exact exchange in place of HSE06's exchange and correlation they would lie 5.5 eV apart, so screening takes back 4.1 eV. The quasiparticles' weights Z are 0.76 at the top and 0.77 at the bottom.", "Convergence: 243 k-points, with the screening and the empty bands cut off at 100 eV, give an unconverged 1.33 eV. Extrapolating the mesh, from 98 and 243 points, changes that by 0.00 eV. Extrapolating the basis, by runs with harder PAW files and cutoffs of up to 260 eV on a coarser mesh, from r²SCAN, and by a remainder that is fitted to higher cutoffs in small cells, changes it by +0.07 eV. An edge lies between the mesh's points, where the correction is interpolated. The numerical error is about ±0.07 eV, mostly from the basis.", "Spin–orbit coupling changes r²SCAN's gap by under 0.02 eV."], "on_the_method": {"caveats": ["An edge lies between the mesh's points, where the correction is interpolated. The numerical error is about ±0.07 eV, mostly from the basis."], "uncertainty_of_the_calculation": {"band gap": "0.07 eV"}}}, "run_times": {"this_calculation": ["G₀W₀@HSE06 quasiparticle energies with their ground state (6 atoms, 98 k-points, 327 bands, 100 eV screening cutoff): 8.5 min on 16 vCPUs (Intel Xeon).", "G₀W₀@HSE06 quasiparticle energies with their ground state (6 atoms, 243 k-points, 327 bands, 100 eV screening cutoff): 50 min on 60 vCPUs (AMD EPYC).", "G₀W₀@r²SCAN quasiparticle energies with their ground state, 4 runs (6 atoms, 9 k-points): from 12 s (349 bands, 105 eV screening cutoff) to 3.3 min (1,225 bands, 260 eV screening cutoff) on 4 vCPUs, summing to 5.5 min.", "r²SCAN+rVV10 single point with band energies (6 atoms, 300 k-points, bands at 37 k-points): 9 s on 4 vCPUs (Intel Xeon).", "r²SCAN single point, 2 runs (6 atoms): 7 s (98 k-points) and 13 s (363 k-points) on 4 vCPUs (Intel Xeon).", "r²SCAN single point with band energies, 3 runs (6 atoms, 98 k-points): from 4 s (bands at 70 k-points) to 11 s (bands at 18 k-points) on 4 vCPUs, summing to 25 s.", "r²SCAN+SOC single point with band energies (6 atoms, 98 k-points, with a search for the band edges over many further k-points): 39 s on 16 vCPUs (Intel Xeon).", "Together these used 53 vCPU-hours."]}}